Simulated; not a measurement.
{"material": "TiC on 4H-SiC(0001)", "family": "contacts to silicon carbide", "design": {"semiconductor": "4H-SiC", "face": "(0001)", "contact": "TiC"}, "name": "TiC on 4H-SiC(0001)", "semiconductor": "4H-SiC", "semiconductor_face": "(0001)", "contact": "TiC", "contact_structure": "rock salt", "contact_space_group": "Fm-3m", "spin": "none, so any magnetic order is left out", "terminating_element": null, "segregated_element": null, "method": "Periodic cells of alternating semiconductor and contact, each with two interfaces and its own orientation of the contact, which takes the strain. The learned potential PET-MAD chose each cell's endings and arrangement. Our DFT code then relaxed all but the semiconductor's middle in r²SCAN (PAW, 480 eV). A barrier joins r²SCAN's Fermi level to the bulk's HSE06 band edges through the electrostatic potential in that middle, with spin–orbit coupling in the valence edge. It is the named face's, and the interface energy is the mean of that face's and the opposite one's. The interface energy is against the bulk semiconductor and the strained contact, whose strain energy is the learned potential's, at the chemical potentials given, which are in the middle of any range that is left free, and against the pure element for any added atoms. That with no reservoir has each cell at the potentials that favour it least, of those that the two crystals allow. A relaxation has settled once its forces are under 0.12 eV/Å and the next step promises under 0.03 eV, or once they are under 0.35 eV/Å and two steps have gained under 0.03 eV.", "check_against_measurements": {"summary": "This method failed its comparison with measurements on such contacts. Against 8 published barriers of cleanly laid or reacted contacts on bare 6H-SiC, it was 0.39 eV off (root mean square), and 0.18 eV too high on average. Seven more, on oxygen-covered 3C-SiC, were 0.71 eV too low. Over all 15, the difference between two contacts was 0.51 eV off, which is worse than the 0.41 eV of predicting none, and had the right sign in only 12 of 23 pairs that differ by 0.2 eV or more. Most compounds, and interface energies, are unchecked. The calculated gaps are 0.11 to 0.14 eV under the measured ones in Hara's thesis (Kyoto University). So these values are this method's, and aren't known to be a real contact's.", "properties": {}}, "notes": ["with one cell, the barrier is that of the arrangement found, and another search could give a different one", "on this polar face the barrier is rough, as the potential's slope in the semiconductor's middle is followed in a straight line to the face", "every interface is clean and at 0 K; the search lets the outer 3 to 4 Å of each crystal mix, which for a reactive metal can take up most or all of the contact, as that may be only 11 Å thick", "the search is short and can miss the lowest arrangement, and the barriers have no image lowering or band bending", "the k-mesh is shifted to leave out the zone's centre, so states at a band's very edge aren't sampled; a negative barrier means that the Fermi level lies in the band, and its size is rough", "VASP supplied the band edges' small steps from the k-mesh to the true extrema, and the spin–orbit shift", "the search could add or remove outer atoms, so the element that meets the contact needn't be the one that usually ends this face"], "electron_barrier_eV": 1.18, "hole_barrier_eV": 1.95, "hse06_band_gap_eV": 3.14, "interface_energy_J_per_m2": 1.15, "interface_energy_with_no_reservoir_J_per_m2": 1.5, "values_are": "means over the cells", "cells_without_a_result": 0, "barrier_standard_error_eV": 0.27, "barrier_standard_error_is": "from the 0.27 eV by which such a contact's cells usually scatter", "chemical_potentials_against_the_elements_eV": {"Si": -0.36, "C": -0.36, "Ti": -1.73}, "cells": [{"contact_face": "(111)", "contact_strains_percent": [0.5, 0.5], "area_angstrom2": 24.6, "formula": "C39Si24Ti18", "electron_barrier_eV": 1.18, "hole_barrier_eV": 1.95, "interface_energy_J_per_m2": 1.15, "rough_electron_barrier_at_the_opposite_face_eV": 0.26, "k_mesh": [6, 6, 1], "largest_force_eV_per_angstrom": 0.098, "relaxation_settled": true, "thickest_mixed_layer_angstrom": 0.0, "contact_atoms": 33, "contact_atoms_over_3.6_angstrom_from_the_semiconductors": 24, "structure_from_the_learned_potential": {"lattice_angstrom": [[0.0, 5.327, 0.0], [-4.614, -2.664, 0.0], [-0.004, 0.002, 34.237]], "species": ["Ti", "Ti", "Ti", "C", "C", "C", "Ti", "Ti", "Ti", "C", "C", "C", "Si", "Si", "Si", "C", "C", "C", "Si", "Si", "Si", "C", "C", "C", "Si", "Si", "Si", "C", "C", "C", "Si", "Si", "Si", "C", "C", "C", "Si", "Si", "Si", "C", "C", "C", "Si", "Si", "Si", "C", "C", "C", "Si", "Si", "Si", "C", "C", "C", "Si", "Si", "Si", "Ti", "Ti", "Ti", "C", "C", "C", "Ti", "Ti", "Ti", "C", "C", "C", "Ti", "Ti", "Ti", "C", "C", "C", "Ti", "Ti", "Ti", "C", "C", "C"], "cartesian_positions_angstrom": [[-4.613, 2.661, -14.496], [-3.075, -0.003, -14.496], [-1.537, 2.661, -14.496], [-1.538, 4.436, -13.158], [-4.614, -0.891, -13.158], [-3.076, 1.772, -13.158], [-4.614, 0.886, -12.074], [-1.538, 0.886, -12.074], [-3.076, 3.55, -12.074], [-4.614, 2.662, -10.42], [-1.538, 2.662, -10.42], [-3.076, -0.002, -10.42], [-1.538, 4.437, -9.745], [-3.076, 1.774, -9.745], [-4.614, -0.89, -9.745], [-3.076, 1.774, -7.875], [-1.538, 4.438, -7.875], [-4.614, -0.89, -7.875], [-4.614, 0.886, -7.236], [-3.076, 3.55, -7.236], [-1.538, 0.886, -7.236], [-1.537, 0.887, -5.354], [-3.076, -1.777, -5.354], [-4.614, 0.888, -5.354], [-4.613, -0.888, -4.721], [-1.538, 4.439, -4.721], [-3.076, 1.775, -4.721], [-4.614, -0.888, -2.836], [-1.538, 4.44, -2.836], [-3.076, 1.776, -2.836], [-3.076, 0.0, -2.205], [0.0, 0.0, -2.205], [-1.538, 2.664, -2.205], [-3.076, 0.0, -0.312], [0.0, 0.0, -0.312], [-1.538, 2.664, -0.312], [-4.614, -0.888, 0.312], [-1.538, 4.44, 0.312], [-3.076, 1.776, 0.312], [-4.614, -0.888, 2.199], [-1.538, 4.44, 2.199], [-3.076, 1.776, 2.199], [-1.538, 0.888, 2.83], [-3.076, -1.776, 2.83], [-4.614, 0.888, 2.83], [-1.537, 0.889, 4.737], [-3.075, -1.775, 4.737], [-4.613, 0.889, 4.737], [-4.613, -0.886, 5.344], [-1.537, 4.44, 5.344], [-3.075, 1.777, 5.344], [-3.077, 1.777, 7.249], [-1.539, 4.44, 7.249], [-0.002, 1.776, 7.249], [-3.077, -0.0, 7.839], [-1.539, 2.663, 7.839], [-0.001, 5.327, 7.839], [-1.537, 4.441, 9.841], [-3.075, 1.777, 9.841], [-4.613, -0.887, 9.841], [-4.613, 0.888, 10.966], [-1.537, 0.888, 10.966], [-3.075, 3.552, 10.966], [-3.075, 0.0, 12.28], [0.001, 5.328, 12.28], [-1.537, 2.664, 12.28], [0.001, 1.775, 13.504], [-1.537, 4.439, 13.504], [-3.075, 1.775, 13.504], [-3.076, 3.551, 14.766], [-0.0, 3.551, 14.766], [-1.538, 0.887, 14.766], [-1.539, 2.662, 16.015], [-3.077, -0.002, 16.015], [-0.001, 5.326, 16.015], [-0.002, 1.775, 17.264], [-1.54, 4.439, 17.264], [-3.078, 1.775, 17.264], [-3.079, 3.55, 18.523], [-0.003, 3.55, 18.523], [-1.541, 0.886, 18.523]]}, "structure_relaxed_in_r2scan": {"lattice_angstrom": [[0.0, 5.327, 0.0], [-4.614, -2.664, 0.0], [0.001, 0.002, 34.202]], "species": ["Ti", "Ti", "Ti", "C", "C", "C", "Ti", "Ti", "Ti", "C", "C", "C", "Si", "Si", "Si", "C", "C", "C", "Si", "Si", "Si", "C", "C", "C", "Si", "Si", "Si", "C", "C", "C", "Si", "Si", "Si", "C", "C", "C", "Si", "Si", "Si", "C", "C", "C", "Si", "Si", "Si", "C", "C", "C", "Si", "Si", "Si", "C", "C", "C", "Si", "Si", "Si", "Ti", "Ti", "Ti", "C", "C", "C", "Ti", "Ti", "Ti", "C", "C", "C", "Ti", "Ti", "Ti", "C", "C", "C", "Ti", "Ti", "Ti", "C", "C", "C"], "cartesian_positions_angstrom": [[-4.613, 2.66, -14.509], [-3.075, -0.004, -14.509], [-1.537, 2.66, -14.509], [-1.537, 4.435, -13.174], [-4.612, -0.892, -13.174], [-3.075, 1.772, -13.174], [-4.609, 0.882, -12.103], [-1.534, 0.882, -12.103], [-3.072, 3.546, -12.103], [-4.617, 2.662, -10.416], [-1.541, 2.662, -10.416], [-3.079, -0.001, -10.416], [-1.54, 4.438, -9.761], [-3.078, 1.774, -9.761], [-4.616, -0.89, -9.761], [-3.078, 1.775, -7.875], [-1.541, 4.439, -7.875], [-4.616, -0.889, -7.875], [-4.616, 0.887, -7.239], [-3.079, 3.551, -7.239], [-1.541, 0.887, -7.239], [-1.538, 0.888, -5.35], [-3.077, -1.776, -5.35], [-4.614, 0.888, -5.35], [-4.614, -0.888, -4.719], [-1.539, 4.439, -4.719], [-3.076, 1.776, -4.719], [-4.614, -0.888, -2.836], [-1.538, 4.44, -2.836], [-3.076, 1.776, -2.836], [-3.076, 0.0, -2.205], [0.0, 0.0, -2.205], [-1.538, 2.664, -2.205], [-3.076, 0.0, -0.312], [0.0, 0.0, -0.312], [-1.538, 2.664, -0.312], [-4.614, -0.888, 0.312], [-1.538, 4.44, 0.312], [-3.076, 1.776, 0.312], [-4.614, -0.888, 2.199], [-1.538, 4.44, 2.199], [-3.076, 1.776, 2.199], [-1.538, 0.888, 2.83], [-3.076, -1.776, 2.83], [-4.614, 0.888, 2.83], [-1.537, 0.889, 4.722], [-3.075, -1.775, 4.722], [-4.613, 0.888, 4.722], [-4.612, -0.887, 5.346], [-1.537, 4.44, 5.346], [-3.075, 1.776, 5.346], [-3.076, 1.776, 7.223], [-1.539, 4.439, 7.223], [-0.001, 1.776, 7.223], [-3.077, -0.0, 7.863], [-1.539, 2.664, 7.863], [-0.001, 5.327, 7.863], [-1.539, 4.44, 9.907], [-3.077, 1.776, 9.907], [-4.615, -0.888, 9.907], [-4.615, 0.888, 11.019], [-1.539, 0.888, 11.019], [-3.077, 3.551, 11.019], [-3.077, -0.0, 12.341], [-0.001, 5.327, 12.341], [-1.539, 2.664, 12.341], [-0.0, 1.775, 13.526], [-1.538, 4.439, 13.526], [-3.076, 1.775, 13.526], [-3.076, 3.551, 14.793], [0.0, 3.551, 14.793], [-1.538, 0.887, 14.793], [-1.537, 2.662, 16.015], [-3.075, -0.001, 16.015], [0.0, 5.326, 16.015], [0.001, 1.774, 17.25], [-1.537, 4.438, 17.25], [-3.075, 1.774, 17.25], [-3.074, 3.549, 18.504], [0.002, 3.549, 18.504], [-1.536, 0.886, 18.504]]}}], "notes_on_the_results": {"notes": ["the search could add or remove atoms at the chemical potentials given, as if from a reservoir, and the interface energy includes what that gained; had the two crystals been their only source, with pure elements left over, the same cells would give 1.50 J/m², or less if those elements reacted in turn"]}, "run_times": ["structure search with the learned potential PET-MAD, 2 runs (81 to 203 atoms): 517 to 1,629 s each on 16 vCPUs (AMD EPYC).", "r²SCAN relaxation in our DFT code (81 atoms): 115 s on 16 vCPUs (AMD EPYC).", "r²SCAN single point in our DFT code (81 atoms): 141 s on 16 vCPUs (AMD EPYC)."]}